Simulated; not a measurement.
{"formula": "CdTiO3", "space_group": "Pna2_1", "property": "electric field gradients and quadrupole couplings", "method": {"name": "r²SCAN", "program": "dft", "known_error": "In our tests on 74 crystals, 83 quadrupole couplings of various elements lay typically 10% from the measured ones, and within 25% four times in five, though small ones can be far off."}, "notes": ["The gradients are for atoms at rest. Vzz is the tensor's principal value of largest size. A coupling is the size of eQVzz/h, for the isotope's tabulated quadrupole moment Q (Stone, IAEA, INDC(NDS)-0833, 2021). A site's number counts its element's sites in the structure's order.", "The remaining notes are on the crystal's structure and ground state.", "A real form can lie above another if it is made at high pressure or temperature. DFT can also misrank two forms, as r²SCAN puts rutile above anatase, and hcp Co above bcc.", "The gap in r²SCAN is typically 20 to 30% too narrow, by our tests."], "caution": "Some of these results are doubtful; see the notes after them.", "structure": {"cell": {"a": 5.428, "b": 5.302, "c": 7.67}, "sites": [["Cd", "4a", 0.0396, 0.0103, 0], ["Ti", "4a", 0.0072, 0.499, 0.2517], ["O", "4a", 0.0295, 0.4071, 0.4883], ["O", "4a", 0.1926, 0.8021, 0.2872], ["O", "4a", 0.2157, 0.7951, 0.6902]], "relaxed_in": "r²SCAN", "starting_structure": "a calculated one from the Materials Project"}, "values": {"sites": {"Cd": {"Vzz_1e21_V_per_m2": -5.52, "asymmetry": 0.59}, "Ti": {"Vzz_1e21_V_per_m2": -0.77, "asymmetry": 0.97, "Vzz_axis": "at 87° to its shortest bond (to O)", "isotope": "49Ti", "quadrupole_coupling_size_MHz": 4.61, "highest_NQR_line_MHz": 0.888}, "O1": {"Vzz_1e21_V_per_m2": -1.4, "asymmetry": 0.83, "isotope": "17O", "quadrupole_coupling_size_MHz": 0.868, "highest_NQR_line_MHz": 0.236}, "O2": {"Vzz_1e21_V_per_m2": -1.22, "asymmetry": 0.66, "isotope": "17O", "quadrupole_coupling_size_MHz": 0.753, "highest_NQR_line_MHz": 0.211}, "O3": {"Vzz_1e21_V_per_m2": -0.98, "asymmetry": 0.39, "isotope": "17O", "quadrupole_coupling_size_MHz": 0.605, "highest_NQR_line_MHz": 0.176}}}, "ground_state": {"method": "r²SCAN", "program": "dft", "energy_above_hull_meV_per_atom": 26, "magnetic_order": "none"}, "notes_on_the_results": {"notes": ["Where the asymmetry is near 1, Vzz's sign and axis say little.", "The remaining notes are on the crystal's structure and ground state.", "The crystal lies 26 meV per atom above another structure of this formula, one from the Materials Project in space group R-3."]}, "run_times": {"this_property": ["r²SCAN single point with electric field gradients (20 atoms, 200 k-points): 34 s on 4 vCPUs (AMD EPYC)."]}}